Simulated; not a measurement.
{"material": "amorphous Pb₄₂Ge₂₅Bi₂₁Nb₁₂ oxide", "family": "optical oxide films and glasses", "design": {"base": "Pb", "second": "Ge", "second_percent": 25, "third": "Bi", "third_percent": 21, "fourth": "Nb", "fourth_percent": 12}, "nominal_atomic_percent": {"Bi": 8.28, "Ge": 9.86, "Nb": 4.73, "O": 60.55, "Pb": 16.57}, "method": "One cell of this glass, which learned potentials quenched from the melt and DFT then relaxed. One cell's values scatter about the glass's. Springs kept the hot anions from pairing. So fast a quench leaves more disorder than a real glass has, and the composition may really crystallise or unmix. VASP then calculated the cells in r²SCAN+rVV10 at one k-point, without spin. A learned potential proposes how the ions follow a strain or a field, and directions in which it slides are pinned. That can leave one cell's modulus a fifth too high. The moduli are Voigt's averages, an upper bound. Neighbours are counted within 1.32 times the cation's usual distance to its three nearest anions, and their means are over the cations. The mean bond length averages each kind of bond's median. The formation energy is from the elements' crystals and molecules, with no correction. The electrons' responses are plain r²SCAN's. The spectrum is of independent electrons on a finer mesh, with the empty bands raised by HSE06's shift. Tauc's line is fitted where α is 30,000 to 200,000 per cm, and no gap is given where it ends well below the cells' lowest transitions. The index is at 633 nm, from ε∞ in a finite field, with that spectrum's dispersion.", "check_against_measurements": {"summary": "Against measurements on dense films and bulk glasses of oxides and oxynitrides, this method's mean error, and its root-mean-square error in a change, were: density 1% low and 5% (45 cases); Young's modulus 18% low and 21% (29 cases); index 1% high and 3% (34 cases); dielectric constant κ 3% low and 37% (76 cases); Tauc gap 13% low and 23% (31 cases, and 1 with no value). Over amorphous materials of all sorts, they were 1% high and 2% for 50 bond lengths, and 1% high and 13% for 53 coordination numbers. No formation energy or thermal conductivity was compared.", "properties": {"density": {"bar": "met", "least_change_taken_as_resolved": "12%"}, "Young's modulus": {"bar": "missed, with an error in a change of 21% (23% among films), against a bar of 11% and 64% for predicting no change", "least_change_taken_as_resolved": "26%"}, "refractive index": {"bar": "missed, with an error in a change of 4.1% among films, against a bar of 3.5% and 19% for predicting no change", "least_change_taken_as_resolved": "7%"}, "dielectric constant κ": {"bar": "missed, with an error in a change of 37% (45% among films), against a bar of 15% and 90% for predicting no change", "least_change_taken_as_resolved": "57%"}, "Tauc gap": {"bar": "missed, with an error in a change of 23%, against a bar of 9% and 39% for predicting no change", "least_change_taken_as_resolved": "26%"}, "mean bond length": {"bar": "missed, with an error in a change of 2.7% among films, against a bar of 2% and 22% for predicting no change", "least_change_taken_as_resolved": "4%"}, "mean coordination number": {"bar": "missed, with an error in a change of 13% (15% among films), against a bar of 10% and 69% for predicting no change", "least_change_taken_as_resolved": "17%"}}}, "atoms_in_the_cell": {"Bi": 9, "Ge": 10, "Nb": 5, "O": 63, "Pb": 17}, "density_g_per_cm3": 7.359, "youngs_modulus_gpa": 47.608, "mean_coordination": 5.098, "mean_bond_length_angstrom": 2.252, "formation_energy_ev_per_atom": -1.73, "bulk_modulus_gpa": 37.071, "shear_modulus_gpa": 18.51, "failures": [], "structure_from_the_learned_potential": {"cubic_cell_side_angstrom": 12.276, "positions_angstrom": {"Bi": [[3.738, 4.905, 2.475], [7.698, 1.151, 5.019], [2.131, 10.997, 3.943], [0.974, 9.615, 11.908], [5.934, 4.945, 5.735], [1.396, 3.664, 0.388], [1.159, 3.019, 4.861], [11.329, 3.647, 8.033], [9.519, 6.595, 6.568]], "Ge": [[11.898, 9.742, 2.811], [9.581, 5.898, 1.574], [0.579, 6.168, 6.434], [3.758, 8.675, 1.902], [3.15, 4.559, 7.585], [10.061, 3.904, 4.22], [5.642, 11.282, 9.492], [4.593, 1.376, 3.873], [10.799, 0.008, 0.014], [8.092, 3.533, 8.153]], "Nb": [[11.618, 6.215, 11.159], [0.401, 0.139, 6.439], [9.705, 10.245, 5.668], [4.029, 1.239, 7.4], [3.663, 7.486, 5.125]], "O": [[6.626, 9.862, 9.096], [4.813, 0.947, 5.583], [7.602, 3.357, 9.841], [9.393, 2.405, 7.81], [2.709, 6.146, 4.053], [3.787, 2.888, 3.582], [10.337, 9.759, 3.582], [11.26, 1.496, 0.791], [3.488, 7.07, 1.323], [2.269, 0.757, 7.601], [9.837, 5.379, 3.251], [11.985, 9.002, 1.192], [6.55, 0.285, 10.324], [8.517, 7.82, 8.222], [7.732, 2.128, 0.493], [0.293, 11.383, 2.711], [11.138, 5.669, 0.727], [6.757, 3.387, 7.066], [10.694, 9.06, 6.537], [3.649, 8.812, 3.66], [9.457, 0.41, 11.179], [0.009, 11.926, 8.243], [1.221, 5.583, 11.888], [4.537, 1.996, 8.957], [11.62, 2.025, 9.495], [7.122, 6.274, 6.706], [3.56, 3.096, 6.708], [6.322, 1.423, 3.407], [8.641, 10.908, 7.048], [12.094, 11.442, 11.408], [11.521, 6.367, 7.523], [9.071, 5.047, 8.301], [11.683, 4.823, 10.031], [0.029, 5.518, 4.918], [0.827, 8.946, 3.771], [8.5, 4.769, 0.821], [1.758, 7.447, 6.31], [8.288, 8.965, 5.076], [4.852, 11.799, 8.02], [1.433, 4.728, 7.106], [3.881, 8.838, 6.426], [5.372, 7.007, 4.726], [8.546, 11.744, 4.2], [7.695, 9.708, 11.746], [3.882, 0.059, 2.977], [8.745, 2.738, 3.732], [2.607, 9.948, 1.319], [9.817, 6.784, 10.862], [5.198, 9.514, 1.283], [9.924, 11.287, 1.171], [0.05, 2.104, 6.547], [1.359, 0.799, 4.741], [11.509, 2.981, 3.817], [3.46, 4.156, 0.253], [9.79, 4.362, 5.855], [4.13, 5.772, 6.689], [1.464, 10.804, 6.082], [4.578, 10.567, 10.732], [3.266, 4.616, 9.289], [0.206, 7.876, 10.814], [9.083, 7.568, 1.602], [1.672, 4.335, 2.346], [11.068, 11.832, 5.669]], "Pb": [[2.048, 9.303, 7.607], [1.141, 0.796, 9.787], [7.922, 6.295, 9.775], [10.016, 0.479, 8.851], [5.769, 2.431, 10.756], [9.742, 8.914, 12.151], [6.578, 8.584, 6.671], [3.31, 5.974, 11.082], [7.104, 3.426, 2.089], [10.762, 0.635, 3.044], [7.621, 12.023, 0.186], [0.622, 6.56, 3.022], [8.123, 9.598, 2.939], [5.829, 8.738, 11.343], [4.229, 11.563, 0.762], [9.481, 3.012, 11.692], [8.89, 9.799, 9.061]]}}, "structure_relaxed_by_dft": {"cubic_cell_side_angstrom": 11.971, "positions_angstrom": {"Bi": [[3.573, 4.771, 2.577], [7.549, 1.191, 4.894], [1.804, 10.474, 3.801], [1.267, 9.339, 11.381], [6.23, 4.949, 5.691], [1.248, 3.591, 0.385], [1.437, 2.957, 5.011], [10.75, 3.519, 7.491], [9.159, 7.113, 6.027]], "Ge": [[11.197, 9.706, 2.237], [9.635, 5.53, 1.116], [0.559, 6.363, 6.379], [3.665, 8.465, 2.001], [3.024, 4.458, 7.43], [9.62, 4.046, 4.132], [5.293, 10.883, 9.734], [4.433, 1.2, 3.909], [10.804, 11.95, 11.917], [7.725, 3.076, 7.997]], "Nb": [[11.639, 5.927, 10.426], [0.285, 0.026, 6.335], [9.149, 10.272, 4.951], [3.935, 1.038, 7.399], [3.695, 7.183, 5.172]], "O": [[6.517, 9.615, 9.568], [4.84, 0.843, 5.623], [7.54, 1.999, 9.377], [8.824, 2.204, 6.901], [2.489, 5.991, 4.165], [3.54, 2.71, 3.79], [9.661, 9.368, 3.153], [11.1, 1.571, 0.598], [3.552, 6.851, 1.381], [2.301, 0.238, 7.493], [10.055, 5.157, 2.818], [11.677, 8.772, 0.73], [5.855, 0.122, 10.9], [8.798, 7.999, 8.026], [7.456, 2.006, 0.492], [0.161, 11.231, 2.495], [11.053, 4.95, 0.218], [6.167, 3.51, 7.373], [10.286, 9.281, 6.064], [3.37, 8.559, 3.736], [9.307, 0.2, 10.976], [11.632, 11.659, 8.1], [1.367, 5.56, 11.512], [4.226, 1.719, 9.031], [10.562, 2.022, 9.06], [7.051, 6.492, 6.833], [3.162, 2.833, 6.689], [6.058, 1.338, 3.207], [7.908, 11.183, 6.089], [0.211, 11.271, 11.032], [11.274, 6.742, 7.554], [8.736, 4.442, 8.506], [11.801, 4.49, 9.34], [11.579, 6.105, 4.954], [0.316, 8.831, 3.402], [8.165, 4.774, 0.631], [1.904, 7.483, 6.387], [7.904, 8.784, 4.979], [4.924, 11.313, 8.048], [1.346, 4.792, 6.811], [4.199, 8.642, 6.352], [5.254, 6.641, 4.387], [8.693, 11.859, 3.638], [7.616, 9.145, 0.456], [3.677, 11.833, 3.092], [8.551, 2.799, 3.412], [2.426, 9.635, 1.396], [9.855, 6.519, 10.386], [5.072, 9.402, 1.466], [10.067, 10.775, 1.064], [0.39, 2.011, 6.905], [1.24, 0.813, 4.729], [10.973, 3.169, 4.788], [3.417, 3.986, 0.4], [8.612, 4.866, 5.305], [4.104, 5.563, 6.54], [1.18, 10.325, 6.045], [4.014, 10.034, 10.646], [3.067, 4.418, 9.128], [0.49, 7.632, 10.08], [9.519, 7.269, 1.192], [1.492, 4.117, 2.401], [10.686, 11.772, 5.352]], "Pb": [[2.522, 9.375, 7.63], [0.769, 1.299, 9.298], [7.784, 6.36, 9.188], [9.182, 0.23, 8.593], [5.693, 2.376, 10.679], [9.567, 8.787, 11.391], [6.506, 9.273, 7.028], [3.509, 5.719, 10.881], [6.844, 3.435, 1.984], [10.813, 1.099, 3.15], [7.636, 11.72, 0.9], [0.434, 6.54, 2.924], [7.775, 8.081, 2.477], [5.806, 8.348, 11.388], [3.97, 11.409, 0.808], [9.328, 2.778, 11.168], [10.898, 8.884, 8.266]]}}, "run_times": ["melt and quench on the learned potential PET-MAD-S 1.6 (with VASP's single points, to correct its pressure), 6 runs (96 to 104 atoms): 4,511 to 7,278 s each on 4 vCPUs (Intel Xeon).", "r²SCAN+rVV10 relaxation in VASP, 6 runs (96 to 104 atoms): 1,008 to 5,805 s each on 16 vCPUs (AMD EPYC, Intel Xeon).", "r²SCAN response to a field in VASP, with no result, 2 runs: 10,348 to 12,627 s each on 16 vCPUs (AMD EPYC).", "r²SCAN+rVV10 elastic constants in VASP, 6 runs (96 to 104 atoms): 1,622 to 3,534 s each on 16 vCPUs (AMD EPYC, Intel Xeon).", "HSE06 levels in VASP, 4 runs (96 to 104 atoms): 281 to 514 s each on 16 vCPUs (AMD EPYC, Intel Xeon).", "r²SCAN optical spectrum in VASP, 4 runs (96 to 104 atoms): 987 to 1,799 s each on 16 vCPUs (AMD EPYC).", "r²SCAN response to a field in VASP, 2 runs (99 to 104 atoms): 7,130 to 10,035 s each on 16 vCPUs (AMD EPYC).", "a step, with no result, 2 runs: 4,957 to 18,233 s each on 16 vCPUs (AMD EPYC, Intel Xeon).", "r²SCAN+rVV10 force constants in VASP (104 atoms): 1,416 s on 16 vCPUs (Intel Xeon)."]}